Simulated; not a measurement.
{"formula": "Mn2Ni3Zn", "space_group": "P4/mmm", "property": "electric field gradients and quadrupole couplings", "method": {"name": "r²SCAN", "program": "our DFT code", "known_error": "In our tests on 74 crystals, none a known magnet or with a U, 83 quadrupole couplings lay typically 10% from the measured ones, but small ones can be far off, and in four salts with nearly degenerate d orbitals Fe's Mössbauer splittings were mostly 1.6 to 3 times too large."}, "notes": ["The gradients are for atoms at rest. Vzz is the tensor's principal value of largest size. A coupling is the size of eQVzz/h, for the isotope's tabulated quadrupole moment Q (Stone, IAEA, INDC(NDS)-0833, 2021). A site's number counts its element's sites in the structure's order.", "The gradients are those of the magnetic state, whose order, uneven filling of the orbitals or slight distortion can give a site a gradient or an asymmetry that the structure's symmetry forbids. Where it makes a site's atoms differ, the largest is given. An NQR line leaves out the hyperfine field of that order, which would split it.", "The remaining notes are on the crystal's structure and ground state.", "r²SCAN can give a metal moments that are too large, or that the real one lacks, and can choose the wrong order.", "r²SCAN's large moments on Mn made several metals' volumes over 5% too large in our tests."], "caution": "Some of these results are doubtful; see the notes after them.", "values": {"sites": {"Mn": {"Vzz_1e21_V_per_m2": 0.75, "asymmetry": 0.0, "Vzz_axis": "along c", "isotope": "55Mn", "quadrupole_coupling_size_MHz": 6.01, "highest_NQR_line_MHz": 1.8}, "Ni1": {"Vzz_1e21_V_per_m2": 0.13, "asymmetry": 0.0, "isotope": "61Ni", "quadrupole_coupling_size_MHz": 0.504, "highest_NQR_line_MHz": 0.252}, "Ni2": {"Vzz_1e21_V_per_m2": -1.55, "asymmetry": 0.0, "isotope": "61Ni", "quadrupole_coupling_size_MHz": 6.05, "highest_NQR_line_MHz": 3.03}, "Zn": {"Vzz_1e21_V_per_m2": -1.26, "asymmetry": 0.0, "isotope": "67Zn", "quadrupole_coupling_size_MHz": 3.71, "highest_NQR_line_MHz": 1.11}}}, "structure": {"cell": {"a": 2.915, "c": 8.559}, "sites": [["Mn", "2g", 0, 0, 0.1708], ["Ni", "1c", 0.5, 0.5, 0], ["Ni", "2h", 0.5, 0.5, 0.3364], ["Zn", "1b", 0, 0, 0.5]], "relaxed_in": "r²SCAN", "starting_structure": "a calculated one from the Alexandria database"}, "ground_state": {"method": "r²SCAN", "program": "our DFT code", "energy_above_hull_meV_per_atom": 10, "magnetic_order": "ferromagnetic"}, "notes_on_the_results": {"notes": ["By Löwdin's projections, Mn's d orbitals hold 5.67 electrons, and dxy + dx²−y² − (dxz + dyz)/2 − dz² is +0.02, with z along the axis of Vzz. These counts move charge from anions to cations, so they compare only between sites with like neighbours, and to about 0.03 electron. A positive imbalance makes Vzz more positive, but uneven p orbitals, which aren't counted, often outweigh it.", "The gradient at Ni1 and Ni2 is less sure than the known error says. In our repeats of gradients over 0.3 × 10²¹ V/m² that passed our other checks, our DFT code's and VASP's sizes differed by over a quarter at 17 of 48 sites of Ni and 12 of 44 of Ir, against 4% of all others.", "At Ni1, Ni2 and Zn, a coarser mesh of k-points may change the gradient by up to a quarter, or by 0.04 × 10²¹ V/m² where it is small."]}, "run_times": {"this_property": ["Our DFT code, r²SCAN single point with electric field gradients, 2 runs (6 atoms, spin-polarised): 41 s (2,420 k-points) and 1.8 min (5,400 k-points) on 16 vCPUs (Intel Xeon).", "Our DFT code, r²SCAN single point (6 atoms, 1,152 k-points, spin-polarised): 2.1 min on 4 vCPUs (Intel Xeon).", "Together these used 47 vCPU-minutes."]}}